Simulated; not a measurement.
{"series": "Gases through monolayer 1H-MoS₂ with a vacancy of one Mo and all its six S neighbours", "what_changes": "the gas", "about": "These values are gathered from the members' own records, and the series may have further members that aren't given here. A pair of members is compared in the methods that have both. The methods disagree on it if two put it in opposite orders, each by more than any stated margin, and it's otherwise too close to tell if one is within that margin. Signs are counted likewise. A percentage is null where the mean size is within the margin. Agreement between methods doesn't show that they're right.", "quantities": [{"quantity": "the highest saddle on the lowest way through that was found, over the free gas and the empty sheet (negative where it's no barrier to a molecule that comes from the gas), in eV", "methods_and_checks": ["Plane-wave PAW DFT in VASP 6.6.1, on a neutral, free-standing sheet. r²SCAN+rVV10 (in TaS₂ and NbS₂, rev-vdW-DF2) relaxed the minima and paths, which the learned potential PET-MAD-S 1.6 proposed, and the other functionals are single points at its structures. Energies are static, with no zero-point terms. This kind missed four of its five marks against measurements, in r²SCAN+rVV10, one of them only for want of two rates. The barriers out of bilayer silica's cage for Ar, Kr and Xe are 1% under, 11% over and 22% over those that we infer from release temperatures on Ru (Zhong et al., Adv. Funct. Mater. 29, 1806583), so their rise from Ar to Xe is 57% too steep. Ten wells on graphene are 19% deeper in all than values scaled from graphite's, and neon's twice as deep. Three wells' heights are within 4%. Of twelve measured limits on rates through perfect sheets, ten are met, and for two we have no rate. We found no measured barrier for a known vacancy, boundary or hole, so those are unchecked. The search can miss a lower path or minimum. Eight random cases were searched again, harder and from another seed: seven gave the same within 2 meV, and one a top 16% higher. In cells 1.8 times as large, three cases on graphene and h-BN had tops and wells within 7%. The other functionals are at the main one's lattice constant, so part of their spread is strain. In graphene and h-BN, RPBE gains about 0.8 eV for each Å by which the sheet's bonds lengthen in all, which can be most of a low barrier, and rev-vdW-DF2 a third of that. On the chalcogenides that turns the relaxations' noise into up to 0.01 eV, or all of helium's well. "], "members": [{"member": "H₂", "note": "The gas bonds to the opening on its way, so it may stay there, and block it or react further, instead of passing. On the way one of the gas's own bonds stretches to 2.1 Å, and then forms again. The search met a minimum in which the gas has broken, 2.29 eV under the free gas in r²SCAN+rVV10, which includes any change in the sheet's own form. ", "r²SCAN+rVV10": 0.155, "HSE06+D3(BJ)": 0.026, "rev-vdW-DF2": 0.148, "RPBE+D3(0)": 0.197}, {"member": "He", "r²SCAN+rVV10": 0.42, "HSE06+D3(BJ)": 0.23, "rev-vdW-DF2": 0.46, "RPBE+D3(0)": 0.39}, {"member": "CH₄", "note": "In r²SCAN+rVV10 the cell's moment at the top isn't that of the empty sheet and the free gas, so the top and any rate assume that the spin changes freely on the way. The search met a minimum in which the gas has broken, 1.81 eV under the free gas in r²SCAN+rVV10, which includes any change in the sheet's own form. The barrier to that wasn't calculated. Another proposed path gave no reliable top, and could be lower.", "r²SCAN+rVV10": 0.39, "HSE06+D3(BJ)": 0.14, "rev-vdW-DF2": 0.29, "RPBE+D3(0)": 0.38}, {"member": "NH₃", "note": "There is no barrier to give, as no path gave a reliable top. The gas bonds to the opening on its way, so it may stay there, and block it or react further, instead of passing. The search met a minimum in which the gas has bonded to the sheet, 1.45 eV under the free gas in r²SCAN+rVV10, which includes any change in the sheet's own form. "}, {"member": "H₂O", "note": "In r²SCAN+rVV10 the top lies under the free gas, so it's a barrier only to a molecule that has settled in a well. In r²SCAN+rVV10 the cell's moment at the top isn't that of the empty sheet and the free gas, so the top and any rate assume that the spin changes freely on the way. The gas bonds to the opening on its way, so it may stay there, and block it or react further, instead of passing. The search met a minimum in which the gas has broken, 3.43 eV under the free gas in r²SCAN+rVV10, which includes any change in the sheet's own form. The barrier to that wasn't calculated. 1 of the proposed minima didn't relax in DFT, and could be lower.", "r²SCAN+rVV10": -1.1, "HSE06+D3(BJ)": -1.21, "rev-vdW-DF2": -1.1, "RPBE+D3(0)": -0.8}, {"member": "HF", "note": "There is no barrier to give, as no path gave a reliable top. On the quicker settings the roughly relaxed images of one rise to about -0.06 eV from the free gas, though they may have skipped a higher point, or lie over a lower way. The search met a minimum in which the gas has broken, 3.09 eV under the free gas in r²SCAN+rVV10, which includes any change in the sheet's own form. The barrier to that wasn't calculated. 3 of the proposed minima didn't relax in DFT, and could be lower."}, {"member": "Ne", "r²SCAN+rVV10": 0.38, "HSE06+D3(BJ)": 0.37, "rev-vdW-DF2": 0.41, "RPBE+D3(0)": 0.45}, {"member": "CO", "note": "In r²SCAN+rVV10 the path's images show no hump of over 0.02 eV, so no saddle was climbed. The gas bonds to the opening on its way, so it may stay there, and block it or react further, instead of passing. The search met a minimum in which the gas has bonded to the sheet, 2.56 eV under the free gas in r²SCAN+rVV10, which includes any change in the sheet's own form. Another proposed path gave no reliable top, and could be lower."}, {"member": "N₂", "note": "The gas bonds to the opening on its way, so it may stay there, and block it or react further, instead of passing. The search met a minimum in which the gas has bonded to the sheet, 2.04 eV under the free gas in r²SCAN+rVV10, which includes any change in the sheet's own form. ", "r²SCAN+rVV10": 0.036, "HSE06+D3(BJ)": -0.063, "rev-vdW-DF2": 0.05, "RPBE+D3(0)": 0.131}, {"member": "NO", "note": "There is no barrier to give, as the learned potential found no way on which the gas came through whole and left the sheet's atoms in their places. DFT didn't test that. The search met a minimum in which the gas has broken, 8.12 eV under the free gas in r²SCAN+rVV10, which includes any change in the sheet's own form. The barrier to that wasn't calculated. 2 of the proposed minima didn't relax in DFT, and could be lower."}, {"member": "O₂", "note": "There is no barrier to give, as no path gave a reliable top. The gas bonds to the opening on its way, so it may stay there, and block it or react further, instead of passing. The search met a minimum in which the gas has broken, 9.61 eV under the free gas in r²SCAN+rVV10, which includes any change in the sheet's own form. The barrier to that wasn't calculated. Another proposed path gave no reliable top, and could be lower. 1 of the proposed minima didn't relax in DFT, and could be lower."}, {"member": "H₂S", "note": "There is no barrier to give, as the learned potential found no way on which the gas came through whole and left the sheet's atoms in their places. DFT didn't test that. The search met a minimum in which the gas has broken, 3.55 eV under the free gas in r²SCAN+rVV10, which includes any change in the sheet's own form. The barrier to that wasn't calculated. 3 of the proposed minima didn't relax in DFT, and could be lower."}, {"member": "HCl", "note": "There is no barrier to give, as the learned potential found no way on which the gas came through whole and left the sheet's atoms in their places. DFT didn't test that. The search met a minimum in which the gas has broken, 3.48 eV under the free gas in r²SCAN+rVV10, which includes any change in the sheet's own form. The barrier to that wasn't calculated. "}, {"member": "Ar", "note": "In r²SCAN+rVV10 the cell's moment at the top isn't that of the empty sheet and the free gas, so the top and any rate assume that the spin changes freely on the way. ", "r²SCAN+rVV10": 0.59, "HSE06+D3(BJ)": 0.46, "rev-vdW-DF2": 0.41, "RPBE+D3(0)": 0.53}, {"member": "Cl₂", "note": "There is no barrier to give, as the learned potential found no way on which the gas came through whole and left the sheet's atoms in their places. DFT didn't test that. The search met a minimum in which the gas has broken, 6.63 eV under the free gas in r²SCAN+rVV10, which includes any change in the sheet's own form. The barrier to that wasn't calculated. 2 of the proposed minima didn't relax in DFT, and could be lower."}, {"member": "Kr", "note": "In r²SCAN+rVV10 the cell's moment at the top isn't that of the empty sheet and the free gas, so the top and any rate assume that the spin changes freely on the way. ", "r²SCAN+rVV10": 0.6, "HSE06+D3(BJ)": 0.39, "rev-vdW-DF2": 0.36, "RPBE+D3(0)": 0.48}, {"member": "Xe", "note": "In r²SCAN+rVV10 the cell's moment at the top isn't that of the empty sheet and the free gas, so the top and any rate assume that the spin changes freely on the way. ", "r²SCAN+rVV10": 0.49, "HSE06+D3(BJ)": 0.16, "rev-vdW-DF2": 0.27, "RPBE+D3(0)": 0.37}], "agreement": {"margin": 0.05, "all methods": {"on_each_member's_sign": {"agree": 7, "disagree": 1, "too_close_to_tell": 1}, "on_each_pair's_order": {"agree": 25, "disagree": 3, "too_close_to_tell": 8}}, "HSE06+D3(BJ) against r²SCAN+rVV10": {"on_each_member's_sign": {"agree": 7, "disagree": 0, "too_close_to_tell": 2}, "on_each_pair's_order": {"agree": 28, "disagree": 2, "too_close_to_tell": 6}, "mean_difference": -0.162, "mean_absolute_difference_as_percent_of_the_mean_size": 35.0, "mean_absolute_difference_in_changes_between_members_as_percent_of_their_mean_size": 21.7}, "rev-vdW-DF2 against r²SCAN+rVV10": {"on_each_member's_sign": {"agree": 8, "disagree": 0, "too_close_to_tell": 1}, "on_each_pair's_order": {"agree": 25, "disagree": 3, "too_close_to_tell": 8}, "mean_difference": -0.0737, "mean_absolute_difference_as_percent_of_the_mean_size": 20.0, "mean_absolute_difference_in_changes_between_members_as_percent_of_their_mean_size": 25.7}, "RPBE+D3(0) against r²SCAN+rVV10": {"on_each_member's_sign": {"agree": 8, "disagree": 0, "too_close_to_tell": 1}, "on_each_pair's_order": {"agree": 28, "disagree": 1, "too_close_to_tell": 7}, "mean_difference": 0.0186, "mean_absolute_difference_as_percent_of_the_mean_size": 20.4, "mean_absolute_difference_in_changes_between_members_as_percent_of_their_mean_size": 29.0}}}, {"quantity": "the lowest unbonded minimum that was found at the opening before any hump of the way through, from above, over the free gas and the empty sheet (negative where it binds), in eV", "methods_and_checks": ["Plane-wave PAW DFT in VASP 6.6.1, on a neutral, free-standing sheet. r²SCAN+rVV10 (in TaS₂ and NbS₂, rev-vdW-DF2) relaxed the minima and paths, which the learned potential PET-MAD-S 1.6 proposed, and the other functionals are single points at its structures. Energies are static, with no zero-point terms. This kind missed four of its five marks against measurements, in r²SCAN+rVV10, one of them only for want of two rates. The barriers out of bilayer silica's cage for Ar, Kr and Xe are 1% under, 11% over and 22% over those that we infer from release temperatures on Ru (Zhong et al., Adv. Funct. Mater. 29, 1806583), so their rise from Ar to Xe is 57% too steep. Ten wells on graphene are 19% deeper in all than values scaled from graphite's, and neon's twice as deep. Three wells' heights are within 4%. Of twelve measured limits on rates through perfect sheets, ten are met, and for two we have no rate. We found no measured barrier for a known vacancy, boundary or hole, so those are unchecked. The search can miss a lower path or minimum. Eight random cases were searched again, harder and from another seed: seven gave the same within 2 meV, and one a top 16% higher. In cells 1.8 times as large, three cases on graphene and h-BN had tops and wells within 7%. The other functionals are at the main one's lattice constant, so part of their spread is strain. In graphene and h-BN, RPBE gains about 0.8 eV for each Å by which the sheet's bonds lengthen in all, which can be most of a low barrier, and rev-vdW-DF2 a third of that. On the chalcogenides that turns the relaxations' noise into up to 0.01 eV, or all of helium's well. "], "members": [{"member": "H₂", "r²SCAN+rVV10": -0.055, "HSE06+D3(BJ)": -0.091, "rev-vdW-DF2": -0.06, "RPBE+D3(0)": -0.075}, {"member": "He", "r²SCAN+rVV10": -0.016, "HSE06+D3(BJ)": -0.023, "rev-vdW-DF2": -0.024, "RPBE+D3(0)": -0.033}, {"member": "CH₄", "r²SCAN+rVV10": -0.194, "HSE06+D3(BJ)": -0.262, "rev-vdW-DF2": -0.176, "RPBE+D3(0)": -0.203}, {"member": "Ne", "r²SCAN+rVV10": -0.082, "HSE06+D3(BJ)": -0.056, "rev-vdW-DF2": -0.051, "RPBE+D3(0)": -0.058}, {"member": "CO", "r²SCAN+rVV10": -0.157, "HSE06+D3(BJ)": -0.227, "rev-vdW-DF2": -0.146, "RPBE+D3(0)": -0.169}, {"member": "N₂", "r²SCAN+rVV10": -0.133, "HSE06+D3(BJ)": -0.193, "rev-vdW-DF2": -0.122, "RPBE+D3(0)": -0.142}, {"member": "NO", "r²SCAN+rVV10": -0.152, "HSE06+D3(BJ)": -0.159, "rev-vdW-DF2": -0.192, "RPBE+D3(0)": -0.174}, {"member": "O₂", "r²SCAN+rVV10": -0.16, "HSE06+D3(BJ)": -0.15, "rev-vdW-DF2": -0.124, "RPBE+D3(0)": -0.118}, {"member": "HCl", "r²SCAN+rVV10": -0.233, "HSE06+D3(BJ)": -0.317, "rev-vdW-DF2": -0.217, "RPBE+D3(0)": -0.229}, {"member": "Ar", "r²SCAN+rVV10": -0.147, "HSE06+D3(BJ)": -0.188, "rev-vdW-DF2": -0.131, "RPBE+D3(0)": -0.132}, {"member": "Kr", "r²SCAN+rVV10": -0.182, "HSE06+D3(BJ)": -0.264, "rev-vdW-DF2": -0.168, "RPBE+D3(0)": -0.178}, {"member": "Xe", "r²SCAN+rVV10": -0.23, "HSE06+D3(BJ)": -0.376, "rev-vdW-DF2": -0.215, "RPBE+D3(0)": -0.237}], "agreement": {"margin": 0.02, "all methods": {"on_each_member's_sign": {"agree": 11, "disagree": 0, "too_close_to_tell": 1}, "on_each_pair's_order": {"agree": 51, "disagree": 6, "too_close_to_tell": 9}}, "HSE06+D3(BJ) against r²SCAN+rVV10": {"on_each_member's_sign": {"agree": 11, "disagree": 0, "too_close_to_tell": 1}, "on_each_pair's_order": {"agree": 54, "disagree": 2, "too_close_to_tell": 10}, "mean_difference": -0.0471, "mean_absolute_difference_as_percent_of_the_mean_size": 36.6, "mean_absolute_difference_in_changes_between_members_as_percent_of_their_mean_size": 73.3}, "rev-vdW-DF2 against r²SCAN+rVV10": {"on_each_member's_sign": {"agree": 11, "disagree": 0, "too_close_to_tell": 1}, "on_each_pair's_order": {"agree": 52, "disagree": 1, "too_close_to_tell": 13}, "mean_difference": 0.00958, "mean_absolute_difference_as_percent_of_the_mean_size": 12.7, "mean_absolute_difference_in_changes_between_members_as_percent_of_their_mean_size": 27.6}, "RPBE+D3(0) against r²SCAN+rVV10": {"on_each_member's_sign": {"agree": 11, "disagree": 0, "too_close_to_tell": 1}, "on_each_pair's_order": {"agree": 52, "disagree": 1, "too_close_to_tell": 13}, "mean_difference": -0.000583, "mean_absolute_difference_as_percent_of_the_mean_size": 10.6, "mean_absolute_difference_in_changes_between_members_as_percent_of_their_mean_size": 28.7}}}]}